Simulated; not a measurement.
{"formula": "PdV2Te6", "space_group": "C2/m", "property": "band gap", "method": {"name": "HSE06, without phonons or spin–orbit coupling", "program": "dft", "known_error": "In our tests HSE06 left no gap in two magnets that are measured to have one of about 1 eV or more."}, "notes": ["The calculation keeps the crystal's symmetry, so it could miss a gap that needs orbitals or charges to order, or atoms to pair."], "caution": "The crystal's structure or ground state is in some doubt; see the notes after the results.", "structure": {"cell": {"a": 13.489, "b": 3.439, "c": 11.024, "beta": 116.4}, "sites": [["Pd", "2a", 0, 0, 0], ["V", "4i", 0.3272, 0, 0.7111], ["Te", "4i", 0.0036, 0, 0.2404], ["Te", "4i", 0.2156, 0, 0.1275], ["Te", "4i", 0.3354, 0, 0.4568]], "relaxed_in": "r²SCAN+rVV10", "starting_structure": "a guess, made by putting other elements into a structure that a learned potential had relaxed, and scaling its cell"}, "values": {"band_gap_eV": 0.0, "sizes_of_the_largest_moments_within_atomic_spheres_μB": {"V": 1.31, "Te": 0.13}}, "ground_state": {"method": "r²SCAN+rVV10", "program": "dft", "energy_above_hull_meV_per_atom": 156, "band_gap_eV": 0.0, "band_gap_with_spin_orbit_eV": 0.0, "magnetic_order": "antiferromagnetic"}, "notes_on_the_results": {"notes": ["The remaining notes are on the crystal's structure and ground state.", "DFT often gives a metal weak moments that the real one lacks, so this one's may not be real."]}, "run_times": {"this_property": ["HSE06 single point with band energies (9 atoms, 80 k-points, bands at 7 k-points, spin-polarised): 1.7 min on 16 vCPUs (AMD EPYC).", "PBEsol+U single point, 8 runs (9 atoms, 24 k-points, spin-polarised): 10 to 46 s each on 4 vCPUs (Intel Xeon), summing to 4.3 min.", "PBEsol+U search for the lowest filling of the orbitals (9 atoms, 24 k-points, spin-polarised, light settings): 22 s on 4 vCPUs (Intel Xeon).", "HSE06 single point with band energies (9 atoms, 80 k-points, bands at 7 k-points, spin-polarised): 11 min on 16 vCPUs (AMD EPYC).", "Together these used 3.6 vCPU-hours."]}}